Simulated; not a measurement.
{"material": "Cr on BeTe(110)", "family": "semiconductors under one contact", "design": {"semiconductor": "BeTe", "face": "(110)", "contact": "Cr"}, "name": "Cr on BeTe(110)", "semiconductor": "BeTe", "semiconductor_face": "(110)", "contact": "Cr", "contact_structure": "bcc", "contact_space_group": "Im-3m", "spin": "none, so any magnetic order is left out", "terminating_element": null, "segregated_element": null, "method": "Periodic cells of alternating semiconductor and contact, each with two interfaces and its own orientation of the contact, which takes the strain. The learned potential PET-MAD chose each cell's endings and arrangement. Our DFT code then relaxed all but the semiconductor's middle in r²SCAN (PAW, 480 eV). A barrier joins r²SCAN's Fermi level to the bulk's HSE06 band edges through the electrostatic potential in that middle, with spin–orbit coupling in the valence edge. It and the interface energy are means of the cell's two interfaces. The interface energy is against the bulk semiconductor and the strained contact, whose strain energy is the learned potential's, at the chemical potentials given, which are in the middle of any range that is left free, and against the pure element for any added atoms. That with no reservoir has each cell at the potentials that favour it least, of those that the two crystals allow. A relaxation has settled once its forces are under 0.12 eV/Å and the next step promises under 0.03 eV, or once they are under 0.35 eV/Å and two steps have gained under 0.03 eV.", "check_against_measurements": {"summary": "The calculated electron barriers were compared with 84 published values, for cleanly laid metals and a few silicides on 16 semiconductors, and their difference between two semiconductors under one contact was 0.42 eV off (root mean square), or 0.38 eV without two partly finished cases. Diamond, SiC, GaN and ZnO were then set aside, as their barriers had been 0.6 to 1.2 eV off in separate checks of changing the contact, and on the other eleven it was 0.30 eV off, against 0.58 eV for predicting none, with barriers that were 0.16 eV too low on average, and nearly 0.4 eV on ZnS, ZnTe and CdTe. The difference between two contacts on one III–V crystal was worse than predicting none, and so was that between two nitrides or other such compounds on Si or Ge. On Ge, counting a later comparison, six of the seven contacts that were calculated under 0.35 eV measure 0.49 to 0.60. The ordered alloys, InAs, GaSb, AlSb, AlP, BP, BAs, BeTe, CdSe, the polar faces of CdS, compound contacts on any of these but Si and Ge, hole barriers, interface energies and the effect of changing the face are unchecked.", "properties": {"electron barrier": {"bar": "missed, with an error in a change of 0.42 eV, against a bar of 0.40 and 1.50 for predicting no change, once two partly finished cases are counted", "least_change_taken_as_resolved": "0.45 eV"}}, "failed": {"a barrier's change between two contacts on one III–V crystal": "an error in a change of 0.22 eV, against a bar of 0.40 and 0.17 for predicting no change", "a barrier's change between two nitrides or other such compounds on Si or Ge": "an error in a change of 0.36 eV, against a bar of 0.40 and 0.26 for predicting no change"}}, "notes": ["every interface is clean and at 0 K; the search lets the outer 3 to 4 Å of each crystal mix, which for a reactive metal can take up most or all of the contact, as that may be only 11 Å thick", "the search is short and can miss the lowest arrangement, and the barriers have no image lowering or band bending", "the k-mesh is shifted to leave out the zone's centre, so states at a band's very edge aren't sampled; a negative barrier means that the Fermi level lies in the band, and its size is rough", "VASP supplied the band edges' small steps from the k-mesh to the true extrema, and the spin–orbit shift"], "caution": "Some of these results are doubtful; see the notes after them.", "electron_barrier_eV": 1.1, "hole_barrier_eV": 1.3, "hse06_band_gap_eV": 2.41, "interface_energy_J_per_m2": 1.89, "interface_energy_with_no_reservoir_J_per_m2": 2.34, "values_are": "means over the cells", "cells_without_a_result": 0, "barrier_standard_error_eV": 0.1, "barrier_standard_error_is": "from the 0.14 eV by which such a contact's cells usually scatter", "chemical_potentials_against_the_elements_eV": {"Be": -0.47, "Te": -0.47, "Cr": 0.0}, "cells": [{"contact_face": "(110)", "contact_strains_percent": [0.0, 0.0], "area_angstrom2": 45.3, "formula": "Be22Cr56Te29", "electron_barrier_eV": 1.12, "hole_barrier_eV": 1.28, "interface_energy_J_per_m2": 1.74, "rough_electron_barriers_at_the_semiconductors_upper_and_lower_faces_from_the_field_in_its_middle_eV": [1.03, 1.22], "k_mesh": [4, 4, 1], "largest_force_eV_per_angstrom": 0.051, "relaxation_settled": true, "thickest_mixed_layer_angstrom": 0.0, "contact_atoms": 56, "contact_atoms_over_3.6_angstrom_from_the_semiconductors": 40, "structure_from_the_learned_potential": {"lattice_angstrom": [[4.002, 5.66, 0.0], [-4.002, 5.66, 0.0], [-0.19, -0.103, 43.824]], "species": ["Cr", "Cr", "Cr", "Cr", "Cr", "Cr", "Cr", "Cr", "Cr", "Cr", "Cr", "Cr", "Cr", "Cr", "Cr", "Cr", "Te", "Te", "Te", "Te", "Te", "Be", "Be", "Be", "Be", "Te", "Te", "Te", "Te", "Be", "Be", "Te", "Te", "Be", "Be", "Te", "Te", "Be", "Be", "Te", "Te", "Be", "Be", "Te", "Te", "Be", "Be", "Te", "Te", "Be", "Be", "Te", "Te", "Be", "Be", "Te", "Te", "Be", "Be", "Be", "Be", "Te", "Te", "Te", "Te", "Te", "Te", "Cr", "Cr", "Cr", "Cr", "Cr", "Cr", "Cr", "Cr", "Cr", "Cr", "Cr", "Cr", "Cr", "Cr", "Cr", "Cr", "Cr", "Cr", "Cr", "Cr", "Cr", "Cr", "Cr", "Cr", "Cr", "Cr", "Cr", "Cr", "Cr", "Cr", "Cr", "Cr", "Cr", "Cr", "Cr", "Cr", "Cr", "Cr", "Cr", "Cr"], "cartesian_positions_angstrom": [[0.049, 5.691, -17.842], [0.049, 8.52, -17.792], [0.033, 0.031, -17.79], [0.048, 2.863, -17.791], [2.077, 7.112, -17.783], [2.077, 4.274, -17.781], [-1.981, 4.281, -17.778], [-1.982, 7.103, -17.779], [0.042, 7.028, -15.922], [0.042, 4.356, -15.915], [-1.963, 5.694, -15.847], [2.043, 5.693, -15.78], [0.063, 9.911, -15.75], [0.063, 1.478, -15.747], [2.05, 2.846, -15.682], [-1.95, 2.888, -15.682], [0.13, 8.191, -13.721], [0.131, 3.192, -13.708], [-0.369, 0.031, -13.654], [-2.004, 7.158, -10.156], [1.996, 7.166, -10.149], [-0.006, 0.388, -9.524], [-0.004, 6.045, -9.527], [1.996, 8.465, -8.054], [-2.003, 8.464, -8.059], [-0.002, 9.89, -8.004], [-0.004, 4.227, -8.003], [-2.001, 7.075, -6.004], [2.001, 7.075, -6.004], [-4.002, 5.66, -6.004], [0.0, 5.66, -6.004], [0.0, 9.905, -4.002], [0.0, 4.245, -4.002], [-2.001, 8.49, -4.002], [-2.001, 2.83, -4.002], [-2.001, 7.075, -2.001], [2.001, 7.075, -2.001], [0.0, 0.0, -2.001], [0.0, 5.66, -2.001], [0.0, 9.905, 0.0], [0.0, 4.245, 0.0], [2.001, 2.83, 0.0], [-2.001, 2.83, 0.0], [-2.001, 7.075, 2.001], [2.001, 7.075, 2.001], [-4.002, 5.66, 2.001], [0.0, 5.66, 2.001], [0.0, 9.905, 4.002], [0.0, 4.245, 4.002], [2.001, 2.83, 4.002], [-2.001, 2.83, 4.002], [-2.001, 7.075, 6.004], [2.001, 7.075, 6.004], [-4.002, 5.66, 6.004], [0.0, 5.66, 6.004], [-0.002, 9.885, 8.001], [-0.002, 4.226, 8.004], [1.997, 8.466, 8.054], [-2.005, 8.466, 8.054], [0.0, 0.385, 9.512], [0.0, 6.046, 9.513], [-2.001, 7.158, 10.153], [2.002, 7.157, 10.153], [0.374, 2.761, 13.838], [-0.671, 5.593, 13.841], [3.331, 5.593, 13.84], [0.374, 8.422, 13.838], [-2.126, 8.419, 15.962], [1.876, 8.419, 15.962], [-2.161, 5.588, 15.968], [1.841, 5.588, 15.968], [-0.142, 4.175, 15.99], [-0.138, 1.344, 15.992], [-0.142, 9.835, 15.99], [-0.137, 7.005, 15.991], [-2.144, 4.174, 17.972], [1.859, 4.174, 17.972], [1.859, 7.003, 17.973], [-2.143, 7.003, 17.973], [-0.134, 8.418, 17.997], [-0.151, 5.588, 17.997], [-0.151, 11.248, 17.997], [-0.134, 2.758, 17.997], [1.857, 5.589, 20.003], [1.861, 8.419, 20.004], [-0.143, 9.835, 19.998], [-0.142, 4.175, 19.997], [-2.145, 5.589, 20.003], [-0.143, 1.345, 19.998], [-0.142, 7.005, 19.998], [-2.142, 8.419, 20.004], [1.858, 7.004, 22.01], [-2.143, 4.173, 22.008], [-0.144, 11.249, 22.008], [-0.143, 5.589, 22.01], [-2.143, 7.005, 22.008], [-0.142, 2.759, 22.013], [-0.142, 8.418, 22.013], [1.858, 4.173, 22.01], [1.859, 8.422, 24.028], [-2.154, 5.59, 24.01], [-0.142, 1.348, 24.019], [-0.143, 7.005, 24.024], [-2.144, 8.418, 24.028], [-0.144, 4.176, 24.025], [-0.141, 9.832, 24.019], [1.867, 5.59, 24.013]]}, "structure_relaxed_in_r2scan": {"lattice_angstrom": [[4.002, 5.66, 0.0], [-4.002, 5.66, 0.0], [-0.176, -0.147, 43.877]], "species": ["Cr", "Cr", "Cr", "Cr", "Cr", "Cr", "Cr", "Cr", "Cr", "Cr", "Cr", "Cr", "Cr", "Cr", "Cr", "Cr", "Te", "Te", "Te", "Te", "Te", "Be", "Be", "Be", "Be", "Te", "Te", "Te", "Te", "Be", "Be", "Te", "Te", "Be", "Be", "Te", "Te", "Be", "Be", "Te", "Te", "Be", "Be", "Te", "Te", "Be", "Be", "Te", "Te", "Be", "Be", "Te", "Te", "Be", "Be", "Te", "Te", "Be", "Be", "Be", "Be", "Te", "Te", "Te", "Te", "Te", "Te", "Cr", "Cr", "Cr", "Cr", "Cr", "Cr", "Cr", "Cr", "Cr", "Cr", "Cr", "Cr", "Cr", "Cr", "Cr", "Cr", "Cr", "Cr", "Cr", "Cr", "Cr", "Cr", "Cr", "Cr", "Cr", "Cr", "Cr", "Cr", "Cr", "Cr", "Cr", "Cr", "Cr", "Cr", "Cr", "Cr", "Cr", "Cr", "Cr", "Cr"], "cartesian_positions_angstrom": [[0.018, 5.732, -17.901], [0.031, 8.553, -17.845], [0.016, 0.073, -17.839], [0.031, 2.912, -17.844], [2.045, 7.148, -17.822], [2.044, 4.318, -17.823], [-1.997, 4.317, -17.813], [-1.998, 7.149, -17.813], [0.02, 7.098, -16.016], [0.02, 4.368, -16.015], [-1.956, 5.733, -15.857], [1.99, 5.734, -15.85], [0.026, 9.952, -15.854], [0.026, 1.515, -15.848], [2.035, 2.896, -15.781], [-1.966, 2.912, -15.781], [0.114, 8.167, -13.792], [0.116, 3.308, -13.785], [-0.233, 0.071, -13.754], [-2.0, 7.146, -10.145], [2.002, 7.147, -10.132], [0.002, 0.361, -9.535], [-0.001, 6.024, -9.529], [2.0, 8.457, -8.053], [-2.0, 8.452, -8.059], [-0.002, 9.875, -7.989], [0.002, 4.214, -7.988], [-2.001, 7.075, -6.004], [2.001, 7.075, -6.004], [-4.002, 5.66, -6.004], [0.0, 5.66, -6.004], [0.0, 9.905, -4.002], [0.0, 4.245, -4.002], [-2.001, 8.49, -4.002], [-2.001, 2.83, -4.002], [-2.001, 7.075, -2.001], [2.001, 7.075, -2.001], [0.0, 0.0, -2.001], [0.0, 5.66, -2.001], [0.0, 9.905, 0.0], [0.0, 4.245, 0.0], [2.001, 2.83, 0.0], [-2.001, 2.83, 0.0], [-2.001, 7.075, 2.001], [2.001, 7.075, 2.001], [-4.002, 5.66, 2.001], [0.0, 5.66, 2.001], [0.0, 9.905, 4.002], [0.0, 4.245, 4.002], [2.001, 2.83, 4.002], [-2.001, 2.83, 4.002], [-2.001, 7.075, 6.004], [2.001, 7.075, 6.004], [-4.002, 5.66, 6.004], [0.0, 5.66, 6.004], [0.002, 9.875, 7.991], [0.002, 4.215, 7.991], [2.002, 8.456, 8.049], [-2.0, 8.456, 8.049], [0.006, 0.364, 9.53], [0.006, 6.024, 9.53], [-1.995, 7.149, 10.137], [2.007, 7.149, 10.137], [0.492, 2.756, 13.92], [-0.795, 5.583, 13.918], [3.206, 5.583, 13.919], [0.492, 8.418, 13.92], [-2.121, 8.416, 16.053], [1.882, 8.415, 16.053], [-2.183, 5.585, 16.055], [1.82, 5.585, 16.057], [-0.152, 4.171, 16.043], [-0.151, 1.339, 16.04], [-0.151, 9.832, 16.044], [-0.152, 7.0, 16.04], [-2.153, 4.17, 18.001], [1.851, 4.17, 18.002], [1.851, 7.001, 18.002], [-2.153, 7.001, 18.0], [-0.126, 8.415, 18.034], [-0.176, 5.585, 18.035], [-0.176, 11.246, 18.037], [-0.126, 2.755, 18.034], [1.846, 5.586, 20.028], [1.854, 8.416, 20.029], [-0.152, 9.83, 20.017], [-0.151, 4.171, 20.014], [-2.156, 5.586, 20.027], [-0.152, 1.341, 20.016], [-0.151, 7.0, 20.014], [-2.149, 8.416, 20.029], [1.849, 7.002, 22.024], [-2.153, 4.171, 22.024], [-0.156, 11.246, 22.028], [-0.156, 5.586, 22.029], [-2.152, 7.0, 22.024], [-0.146, 2.753, 22.033], [-0.146, 8.418, 22.033], [1.849, 4.17, 22.024], [1.852, 8.415, 24.041], [-2.161, 5.586, 24.026], [-0.151, 1.336, 24.03], [-0.154, 7.004, 24.03], [-2.151, 8.417, 24.041], [-0.154, 4.167, 24.03], [-0.151, 9.836, 24.031], [1.852, 5.586, 24.027]]}}, {"contact_face": "(110)", "contact_strains_percent": [0.0, 0.0], "area_angstrom2": 68.0, "formula": "Be37Cr83Te43", "electron_barrier_eV": 1.08, "hole_barrier_eV": 1.32, "interface_energy_J_per_m2": 2.04, "k_mesh": [4, 4, 1], "largest_force_eV_per_angstrom": 0.109, "relaxation_settled": true, "thickest_mixed_layer_angstrom": 0.6, "contact_atoms": 83, "contact_atoms_over_3.6_angstrom_from_the_semiconductors": 56, "structure_from_the_learned_potential": {"lattice_angstrom": [[4.002, 5.66, 0.0], [-8.005, 5.66, 0.0], [2.455, -1.627, 43.944]], "species": ["Cr", "Cr", "Cr", "Cr", "Cr", "Cr", "Cr", "Cr", "Cr", "Cr", "Cr", "Cr", "Cr", "Cr", "Cr", "Cr", "Cr", "Cr", "Cr", "Cr", "Cr", "Cr", "Cr", "Cr", "Be", "Te", "Te", "Te", "Te", "Te", "Te", "Te", "Te", "Be", "Be", "Be", "Be", "Be", "Be", "Te", "Te", "Te", "Te", "Te", "Te", "Be", "Be", "Be", "Te", "Te", "Te", "Be", "Be", "Be", "Te", "Te", "Te", "Be", "Be", "Be", "Te", "Te", "Te", "Be", "Be", "Be", "Te", "Te", "Te", "Be", "Be", "Be", "Te", "Te", "Te", "Be", "Be", "Be", "Te", "Te", "Te", "Be", "Be", "Be", "Te", "Te", "Te", "Be", "Be", "Be", "Be", "Be", "Be", "Te", "Te", "Te", "Te", "Te", "Te", "Te", "Te", "Be", "Be", "Cr", "Cr", "Cr", "Cr", "Cr", "Cr", "Cr", "Cr", "Cr", "Cr", "Cr", "Be", "Cr", "Cr", "Cr", "Cr", "Cr", "Cr", "Cr", "Cr", "Cr", "Cr", "Cr", "Cr", "Cr", "Cr", "Cr", "Cr", "Cr", "Cr", "Cr", "Cr", "Cr", "Cr", "Cr", "Cr", "Cr", "Cr", "Cr", "Cr", "Cr", "Cr", "Cr", "Cr", "Cr", "Cr", "Cr", "Cr", "Cr", "Cr", "Cr", "Cr", "Cr", "Cr", "Cr", "Cr", "Cr", "Cr", "Cr", "Cr"], "cartesian_positions_angstrom": [[1.807, 5.305, -18.055], [-2.84, 5.76, -18.055], [-1.5, 2.011, -18.045], [-3.533, 3.414, -18.037], [-4.848, 7.192, -17.987], [-4.186, 9.546, -17.983], [-0.179, 6.708, -17.979], [-5.528, 4.832, -17.96], [-0.859, 4.368, -17.977], [1.148, 2.946, -17.96], [-2.185, 8.147, -17.947], [-7.498, 6.228, -17.942], [1.161, 7.178, -16.121], [3.089, 5.813, -16.111], [-2.207, 3.87, -16.106], [-4.151, 5.29, -16.081], [-5.539, 9.169, -16.081], [-3.455, 7.562, -16.091], [-0.235, 2.466, -15.971], [-0.855, 8.592, -15.927], [-1.56, 6.238, -15.918], [0.533, 4.842, -15.899], [-6.127, 6.703, -15.857], [-2.913, 10.051, -15.75], [1.242, 3.032, -14.249], [-0.037, 7.082, -13.897], [0.113, 0.747, -13.84], [-5.032, 4.572, -13.838], [-1.036, 4.02, -13.818], [-4.313, 8.452, -13.826], [-2.003, 7.163, -10.17], [2.006, 7.164, -10.152], [-6.003, 7.151, -10.136], [-0.003, 6.056, -9.526], [-3.995, 6.044, -9.524], [-0.003, 0.388, -9.51], [-2.0, 8.46, -8.064], [-1.997, 2.804, -8.055], [-6.006, 8.466, -8.052], [0.001, 4.232, -8.005], [-3.998, 4.224, -8.002], [-4.003, 9.882, -8.0], [-2.001, 7.075, -6.004], [-6.004, 7.075, -6.004], [-2.001, 1.415, -6.004], [-4.002, 5.66, -6.004], [-8.005, 5.66, -6.004], [0.0, 5.66, -6.004], [-4.002, 4.245, -4.002], [-4.002, 9.905, -4.002], [0.0, 4.245, -4.002], [-2.001, 8.49, -4.002], [-6.004, 8.49, -4.002], [-2.001, 2.83, -4.002], [-2.001, 7.075, -2.001], [-6.004, 7.075, -2.001], [-2.001, 1.415, -2.001], [-4.002, 5.66, -2.001], [-8.005, 5.66, -2.001], [0.0, 5.66, -2.001], [-4.002, 4.245, 0.0], [-4.002, 9.905, 0.0], [0.0, 4.245, 0.0], [-2.001, 8.49, 0.0], [-6.004, 8.49, 0.0], [-2.001, 2.83, 0.0], [-2.001, 7.075, 2.001], [-6.004, 7.075, 2.001], [-2.001, 1.415, 2.001], [-4.002, 5.66, 2.001], [-8.005, 5.66, 2.001], [0.0, 5.66, 2.001], [-4.002, 4.245, 4.002], [-4.002, 9.905, 4.002], [0.0, 4.245, 4.002], [-2.001, 8.49, 4.002], [-6.004, 8.49, 4.002], [-2.001, 2.83, 4.002], [-2.001, 7.075, 6.004], [-6.004, 7.075, 6.004], [-2.001, 1.415, 6.004], [-4.002, 5.66, 6.004], [-8.005, 5.66, 6.004], [0.0, 5.66, 6.004], [-0.002, 4.222, 8.003], [-4.004, 9.886, 8.007], [-4.008, 4.23, 8.005], [-2.007, 2.81, 8.044], [-2.005, 8.466, 8.051], [-6.007, 8.462, 8.064], [-0.014, 6.044, 9.512], [0.009, 0.387, 9.521], [-4.009, 6.051, 9.521], [1.996, 7.148, 10.123], [-2.006, 7.166, 10.149], [-6.004, 7.164, 10.181], [-0.469, 3.234, 13.567], [2.815, 4.694, 13.626], [-5.182, 4.314, 13.714], [0.01, 6.712, 13.769], [-3.864, 7.281, 14.03], [0.195, 0.953, 14.155], [-2.936, 3.301, 14.163], [0.919, 4.667, 15.608], [-5.73, 6.495, 15.782], [-3.682, 5.092, 15.836], [-5.045, 8.871, 15.851], [-0.448, 8.4, 15.898], [1.678, 7.024, 15.888], [0.352, 2.259, 15.961], [-1.699, 3.755, 15.968], [-2.42, 9.828, 15.998], [-1.08, 6.028, 16.02], [3.604, 5.523, 16.01], [-3.002, 7.473, 16.206], [0.306, 6.484, 17.82], [1.613, 2.75, 17.824], [-5.076, 4.644, 17.857], [2.278, 5.084, 17.873], [-3.719, 9.274, 17.878], [-2.424, 5.623, 17.883], [-3.052, 3.229, 17.886], [-1.049, 1.803, 17.891], [-0.374, 4.152, 17.898], [-7.068, 6.033, 17.926], [-4.427, 6.959, 17.922], [-1.679, 7.949, 17.953], [1.612, 6.982, 19.907], [0.944, 4.626, 19.89], [0.273, 2.268, 19.906], [-0.386, 8.396, 19.888], [-1.054, 6.036, 19.915], [-1.726, 3.692, 19.899], [-2.394, 9.812, 19.93], [-3.06, 7.454, 19.924], [-3.721, 5.094, 19.921], [3.613, 5.557, 19.898], [-5.062, 8.87, 19.912], [-5.73, 6.513, 19.891], [0.275, 6.513, 21.917], [-0.391, 4.154, 21.916], [-1.063, 1.796, 21.907], [-1.724, 7.922, 21.925], [-2.392, 5.562, 21.92], [-3.059, 3.207, 21.932], [-3.73, 9.339, 21.918], [-4.395, 6.979, 21.924], [-5.06, 4.622, 21.918], [2.272, 5.095, 21.919], [1.609, 2.735, 21.913], [-7.063, 6.036, 21.924], [-1.066, 6.041, 23.933], [-1.731, 3.681, 23.93], [1.605, 6.979, 23.941], [-3.059, 7.443, 23.927], [-3.73, 5.092, 23.949], [-0.392, 8.397, 23.945], [-5.059, 8.866, 23.933], [-5.728, 6.503, 23.941], [-2.391, 9.802, 23.93], [0.936, 4.624, 23.932], [0.275, 2.261, 23.907], [3.606, 5.57, 23.91]]}, "structure_relaxed_in_r2scan": {"lattice_angstrom": [[4.002, 5.66, 0.0], [-8.005, 5.66, 0.0], [2.446, -1.601, 43.919]], "species": ["Cr", "Cr", "Cr", "Cr", "Cr", "Cr", "Cr", "Cr", "Cr", "Cr", "Cr", "Cr", "Cr", "Cr", "Cr", "Cr", "Cr", "Cr", "Cr", "Cr", "Cr", "Cr", "Cr", "Cr", "Be", "Te", "Te", "Te", "Te", "Te", "Te", "Te", "Te", "Be", "Be", "Be", "Be", "Be", "Be", "Te", "Te", "Te", "Te", "Te", "Te", "Be", "Be", "Be", "Te", "Te", "Te", "Be", "Be", "Be", "Te", "Te", "Te", "Be", "Be", "Be", "Te", "Te", "Te", "Be", "Be", "Be", "Te", "Te", "Te", "Be", "Be", "Be", "Te", "Te", "Te", "Be", "Be", "Be", "Te", "Te", "Te", "Be", "Be", "Be", "Te", "Te", "Te", "Be", "Be", "Be", "Be", "Be", "Be", "Te", "Te", "Te", "Te", "Te", "Te", "Te", "Te", "Be", "Be", "Cr", "Cr", "Cr", "Cr", "Cr", "Cr", "Cr", "Cr", "Cr", "Cr", "Cr", "Be", "Cr", "Cr", "Cr", "Cr", "Cr", "Cr", "Cr", "Cr", "Cr", "Cr", "Cr", "Cr", "Cr", "Cr", "Cr", "Cr", "Cr", "Cr", "Cr", "Cr", "Cr", "Cr", "Cr", "Cr", "Cr", "Cr", "Cr", "Cr", "Cr", "Cr", "Cr", "Cr", "Cr", "Cr", "Cr", "Cr", "Cr", "Cr", "Cr", "Cr", "Cr", "Cr", "Cr", "Cr", "Cr", "Cr", "Cr", "Cr"], "cartesian_positions_angstrom": [[1.824, 5.292, -18.05], [-2.81, 5.761, -18.057], [-1.479, 1.998, -18.043], [-3.511, 3.388, -18.034], [-4.82, 7.176, -18.005], [-4.153, 9.53, -17.987], [-0.164, 6.7, -17.973], [-5.494, 4.83, -17.984], [-0.837, 4.352, -17.99], [1.164, 2.922, -17.984], [-2.16, 8.132, -17.952], [-7.479, 6.223, -17.939], [1.2, 7.16, -16.104], [3.116, 5.809, -16.087], [-2.179, 3.87, -16.129], [-4.135, 5.292, -16.129], [-5.499, 9.111, -16.107], [-3.473, 7.545, -16.046], [-0.187, 2.466, -16.013], [-0.865, 8.589, -15.982], [-1.536, 6.22, -15.977], [0.574, 4.804, -15.984], [-6.17, 6.718, -15.947], [-2.9, 9.953, -15.817], [1.262, 3.045, -14.288], [-0.074, 7.163, -13.912], [0.117, 0.838, -13.833], [-5.032, 4.686, -13.894], [-0.982, 4.103, -13.86], [-4.288, 8.582, -13.816], [-2.015, 7.158, -10.142], [1.991, 7.154, -10.137], [-6.015, 7.158, -10.125], [-0.014, 6.029, -9.534], [-4.012, 6.029, -9.532], [-0.011, 0.367, -9.53], [-2.009, 8.459, -8.055], [-2.008, 2.801, -8.052], [-6.009, 8.464, -8.047], [-0.007, 4.221, -7.993], [-4.009, 4.219, -7.994], [-4.008, 9.88, -7.992], [-2.001, 7.075, -6.004], [-6.004, 7.075, -6.004], [-2.001, 1.415, -6.004], [-4.002, 5.66, -6.004], [-8.005, 5.66, -6.004], [0.0, 5.66, -6.004], [-4.002, 4.245, -4.002], [-4.002, 9.905, -4.002], [0.0, 4.245, -4.002], [-2.001, 8.49, -4.002], [-6.004, 8.49, -4.002], [-2.001, 2.83, -4.002], [-2.001, 7.075, -2.001], [-6.004, 7.075, -2.001], [-2.001, 1.415, -2.001], [-4.002, 5.66, -2.001], [-8.005, 5.66, -2.001], [0.0, 5.66, -2.001], [-4.002, 4.245, 0.0], [-4.002, 9.905, 0.0], [0.0, 4.245, 0.0], [-2.001, 8.49, 0.0], [-6.004, 8.49, 0.0], [-2.001, 2.83, 0.0], [-2.001, 7.075, 2.001], [-6.004, 7.075, 2.001], [-2.001, 1.415, 2.001], [-4.002, 5.66, 2.001], [-8.005, 5.66, 2.001], [0.0, 5.66, 2.001], [-4.002, 4.245, 4.002], [-4.002, 9.905, 4.002], [0.0, 4.245, 4.002], [-2.001, 8.49, 4.002], [-6.004, 8.49, 4.002], [-2.001, 2.83, 4.002], [-2.001, 7.075, 6.004], [-6.004, 7.075, 6.004], [-2.001, 1.415, 6.004], [-4.002, 5.66, 6.004], [-8.005, 5.66, 6.004], [0.0, 5.66, 6.004], [-0.008, 4.218, 7.992], [-4.011, 9.878, 7.996], [-4.013, 4.223, 7.995], [-2.011, 2.805, 8.041], [-2.01, 8.461, 8.049], [-6.014, 8.459, 8.059], [-0.017, 6.025, 9.528], [-0.013, 0.366, 9.533], [-4.019, 6.026, 9.542], [1.984, 7.157, 10.113], [-2.015, 7.157, 10.133], [-6.02, 7.155, 10.156], [-0.473, 3.207, 13.639], [2.837, 4.737, 13.696], [-5.175, 4.39, 13.742], [0.017, 6.751, 13.774], [-3.831, 7.296, 14.097], [0.356, 0.915, 14.184], [-2.925, 3.288, 14.198], [0.92, 4.656, 15.634], [-5.737, 6.496, 15.819], [-3.642, 5.094, 15.87], [-5.046, 8.826, 15.887], [-0.414, 8.406, 15.921], [1.635, 7.025, 15.946], [0.343, 2.224, 15.996], [-1.679, 3.749, 15.985], [-2.374, 9.817, 16.03], [-1.072, 6.049, 16.025], [3.611, 5.534, 16.045], [-2.994, 7.466, 16.246], [0.322, 6.502, 17.836], [1.608, 2.763, 17.83], [-5.07, 4.638, 17.871], [2.287, 5.093, 17.892], [-3.725, 9.279, 17.897], [-2.402, 5.614, 17.906], [-3.047, 3.232, 17.884], [-1.04, 1.809, 17.914], [-0.365, 4.166, 17.912], [-7.058, 6.032, 17.947], [-4.435, 6.963, 17.941], [-1.673, 7.952, 17.97], [1.623, 6.992, 19.897], [0.949, 4.628, 19.89], [0.285, 2.269, 19.919], [-0.374, 8.397, 19.886], [-1.051, 6.046, 19.922], [-1.718, 3.698, 19.899], [-2.384, 9.82, 19.924], [-3.052, 7.458, 19.937], [-3.713, 5.088, 19.916], [3.625, 5.562, 19.894], [-5.058, 8.881, 19.92], [-5.724, 6.525, 19.888], [0.281, 6.521, 21.903], [-0.377, 4.16, 21.907], [-1.052, 1.802, 21.895], [-1.711, 7.934, 21.916], [-2.383, 5.569, 21.911], [-3.047, 3.21, 21.92], [-3.72, 9.348, 21.911], [-4.38, 6.984, 21.911], [-5.05, 4.628, 21.904], [2.284, 5.104, 21.914], [1.622, 2.741, 21.905], [-7.05, 6.042, 21.914], [-1.049, 6.047, 23.905], [-1.723, 3.685, 23.904], [1.617, 6.988, 23.933], [-3.048, 7.457, 23.906], [-3.714, 5.103, 23.93], [-0.387, 8.402, 23.931], [-5.05, 8.873, 23.921], [-5.719, 6.508, 23.931], [-2.378, 9.815, 23.912], [0.943, 4.637, 23.917], [0.281, 2.271, 23.896], [3.615, 5.577, 23.888]]}}], "notes_on_the_results": {"notes": ["in cells 1 and 2 the two interfaces together are rich in the semiconductor's anions, as the search could choose among a face's endings and add atoms; a real contact with fewer to draw on could have another barrier", "the search could add or remove atoms at the chemical potentials given, as if from a reservoir, and the interface energy includes what that gained; had the two crystals been their only source, with pure elements left over, the same cells would give 2.34 J/m², or less if those elements reacted in turn"]}, "run_times": ["structure search with the learned potential PET-MAD, 4 runs (103 to 163 atoms): 415 to 527 s each on 16 vCPUs (AMD EPYC).", "r²SCAN relaxation in our DFT code, 2 runs (107 to 163 atoms): 341 to 422 s each on 16 vCPUs (AMD EPYC, Intel Xeon).", "r²SCAN single point in our DFT code (107 atoms): 378 s on 16 vCPUs (AMD EPYC).", "r²SCAN single point in our DFT code (163 atoms): 212 s on 60 vCPUs (AMD EPYC)."]}